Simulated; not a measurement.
{"material": "Hf on CdZnTe₂(110)", "family": "semiconductors under one contact", "design": {"semiconductor": "CdZnTe2", "face": "(110)", "contact": "Hf"}, "name": "Hf on CdZnTe₂(110)", "semiconductor": "CdZnTe2", "semiconductor_face": "(110)", "contact": "Hf", "contact_structure": "hcp", "contact_space_group": "P6_3/mmc", "spin": "none, so any magnetic order is left out", "terminating_element": null, "segregated_element": null, "method": "Periodic cells of alternating semiconductor and contact, each with two interfaces and its own orientation of the contact, which takes the strain. The learned potential PET-MAD chose each cell's endings and arrangement. Our DFT code then relaxed all but the semiconductor's middle in r²SCAN (PAW, 480 eV). A barrier joins r²SCAN's Fermi level to the bulk's HSE06 band edges through the electrostatic potential in that middle, with spin–orbit coupling in the valence edge. It and the interface energy are means of the cell's two interfaces. The interface energy is against the bulk semiconductor and the strained contact, whose strain energy is the learned potential's, at the chemical potentials given, which are in the middle of any range that is left free, and against the pure element for any added atoms. That with no reservoir has each cell at the potentials that favour it least, of those that the two crystals allow with the difference between the two mixed elements held as given. A relaxation has settled once its forces are under 0.12 eV/Å and the next step promises under 0.03 eV, or once they are under 0.35 eV/Å and two steps have gained under 0.03 eV.", "check_against_measurements": {"summary": "The calculated electron barriers were compared with 84 published values, for cleanly laid metals and a few silicides on 16 semiconductors, and their difference between two semiconductors under one contact was 0.42 eV off (root mean square), or 0.38 eV without two partly finished cases. Diamond, SiC, GaN and ZnO were then set aside, as their barriers had been 0.6 to 1.2 eV off in separate checks of changing the contact, and on the other eleven it was 0.30 eV off, against 0.58 eV for predicting none, with barriers that were 0.16 eV too low on average, and nearly 0.4 eV on ZnS, ZnTe and CdTe. The difference between two contacts on one III–V crystal was worse than predicting none, and so was that between two nitrides or other such compounds on Si or Ge. On Ge, counting a later comparison, six of the seven contacts that were calculated under 0.35 eV measure 0.49 to 0.60. The ordered alloys, InAs, GaSb, AlSb, AlP, BP, BAs, BeTe, CdSe, the polar faces of CdS, compound contacts on any of these but Si and Ge, hole barriers, interface energies and the effect of changing the face are unchecked.", "properties": {"electron barrier": {"bar": "missed, with an error in a change of 0.42 eV, against a bar of 0.40 and 1.50 for predicting no change, once two partly finished cases are counted", "least_change_taken_as_resolved": "0.45 eV"}}, "failed": {"a barrier's change between two contacts on one III–V crystal": "an error in a change of 0.22 eV, against a bar of 0.40 and 0.17 for predicting no change", "a barrier's change between two nitrides or other such compounds on Si or Ge": "an error in a change of 0.36 eV, against a bar of 0.40 and 0.26 for predicting no change"}}, "notes": ["every interface is clean and at 0 K; the search lets the outer 3 to 4 Å of each crystal mix, which for a reactive metal can take up most or all of the contact, as that may be only 11 Å thick", "the search is short and can miss the lowest arrangement, and the barriers have no image lowering or band bending", "the k-mesh is shifted to leave out the zone's centre, so states at a band's very edge aren't sampled; a negative barrier means that the Fermi level lies in the band, and its size is rough", "VASP supplied the band edges' small steps from the k-mesh to the true extrema, and the spin–orbit shift", "the two mixed elements' chemical potentials differ as the energies of formation of CdTe and ZnTe do, or as nearly as the contact allows", "CdZnTe₂ is an ordered crystal, which stands for the alloy with equal parts", "a parent compound's calculated gap is 0.2 to 0.4 eV too narrow, so this crystal's is probably narrower than the real alloy's"], "caution": "Some of these results are doubtful; see the notes after them.", "electron_barrier_eV": 0.39, "hole_barrier_eV": 1.09, "hse06_band_gap_eV": 1.48, "interface_energy_J_per_m2": 0.19, "interface_energy_with_no_reservoir_J_per_m2": 0.48, "values_are": "means over the cells", "cells_without_a_result": 0, "barrier_standard_error_eV": 0.15, "barrier_standard_error_is": "from the difference between a cell's two interfaces", "chemical_potentials_against_the_elements_eV": {"Cd": -0.56, "Zn": -0.56, "Te": -0.56, "Hf": 0.0}, "cells": [{"contact_face": "(10-11)", "contact_strains_percent": [4.2, -1.0], "area_angstrom2": 114.0, "formula": "Cd24Hf73Te54Zn24", "electron_barrier_eV": 0.41, "hole_barrier_eV": 1.06, "interface_energy_J_per_m2": 0.19, "k_mesh": [4, 2, 1], "largest_force_eV_per_angstrom": 0.099, "relaxation_settled": true, "thickest_mixed_layer_angstrom": 0.5, "contact_atoms": 73, "contact_atoms_over_3.6_angstrom_from_the_semiconductors": 48, "structure_from_the_learned_potential": {"lattice_angstrom": [[4.468, 6.376, 0.0], [-13.403, 6.376, 0.0], [-4.027, -1.836, 42.882]], "species": ["Hf", "Hf", "Hf", "Hf", "Hf", "Hf", "Hf", "Hf", "Hf", "Hf", "Hf", "Hf", "Hf", "Hf", "Hf", "Hf", "Hf", "Hf", "Hf", "Hf", "Hf", "Hf", "Hf", "Hf", "Zn", "Zn", "Te", "Te", "Te", "Te", "Te", "Zn", "Zn", "Te", "Te", "Te", "Te", "Cd", "Te", "Te", "Cd", "Cd", "Cd", "Zn", "Te", "Zn", "Te", "Zn", "Te", "Zn", "Te", "Te", "Cd", "Te", "Cd", "Te", "Cd", "Te", "Cd", "Zn", "Te", "Zn", "Te", "Zn", "Te", "Zn", "Te", "Te", "Cd", "Te", "Cd", "Te", "Cd", "Te", "Cd", "Zn", "Te", "Zn", "Te", "Zn", "Te", "Zn", "Te", "Te", "Cd", "Te", "Cd", "Te", "Cd", "Te", "Cd", "Zn", "Te", "Zn", "Te", "Zn", "Te", "Zn", "Te", "Te", "Cd", "Te", "Cd", "Te", "Cd", "Te", "Cd", "Zn", "Cd", "Zn", "Te", "Te", "Zn", "Te", "Te", "Zn", "Cd", "Cd", "Cd", "Te", "Hf", "Te", "Te", "Te", "Te", "Te", "Te", "Hf", "Hf", "Hf", "Hf", "Hf", "Hf", "Hf", "Hf", "Hf", "Hf", "Hf", "Hf", "Hf", "Hf", "Hf", "Hf", "Hf", "Hf", "Hf", "Hf", "Hf", "Hf", "Hf", "Hf", "Hf", "Hf", "Hf", "Hf", "Hf", "Hf", "Hf", "Hf", "Hf", "Hf", "Hf", "Hf", "Hf", "Hf", "Hf", "Hf", "Hf", "Hf", "Hf", "Hf", "Hf", "Hf", "Hf", "Hf"], "cartesian_positions_angstrom": [[1.414, 6.879, -17.723], [-3.792, 3.811, -17.769], [-5.273, 10.097, -17.661], [-4.549, 6.984, -17.708], [-10.495, 6.991, -17.604], [2.151, 3.784, -17.557], [-1.576, 6.002, -17.361], [-0.87, 2.817, -17.324], [-7.544, 6.019, -17.34], [-2.321, 9.201, -17.318], [-8.241, 9.187, -17.218], [-9.019, 12.356, -17.167], [-0.11, 8.262, -15.505], [-5.366, 5.062, -15.355], [-6.714, 11.384, -15.284], [1.217, 1.847, -15.257], [0.504, 5.067, -15.183], [-6.09, 8.275, -15.146], [-1.739, 0.977, -14.968], [-3.086, 7.173, -14.984], [-2.504, 4.094, -14.957], [-8.274, 4.066, -14.908], [-9.761, 10.206, -14.772], [-8.967, 7.087, -14.878], [-5.938, 3.082, -13.43], [-12.95, 6.166, -13.36], [-0.626, 2.984, -13.109], [-0.909, 6.727, -13.136], [-6.871, 6.185, -13.068], [-7.493, 9.803, -12.932], [2.346, 5.483, -12.838], [-4.039, 5.395, -12.801], [-9.695, 5.345, -12.685], [-4.003, 8.636, -12.59], [-10.704, 7.994, -12.667], [-4.439, 4.778, -10.182], [-9.016, 5.008, -10.042], [-2.371, 9.584, -10.116], [-8.886, 11.568, -9.985], [0.089, 5.0, -9.974], [-11.029, 9.756, -9.964], [-6.816, 9.782, -9.761], [-2.058, 3.388, -9.663], [-8.981, 6.423, -7.773], [-6.691, 7.781, -7.863], [-4.445, 6.323, -7.871], [-2.258, 7.844, -7.909], [-13.377, 6.43, -7.72], [-11.154, 7.904, -7.85], [-0.022, 6.342, -7.78], [-2.256, 1.426, -7.762], [-8.936, 4.912, -5.585], [-6.702, 9.564, -5.585], [-4.468, 4.912, -5.585], [-6.702, 3.188, -5.585], [-8.936, 11.288, -5.585], [2.234, 3.188, -5.585], [0.0, 4.912, -5.585], [-2.234, 3.188, -5.585], [-8.936, 6.376, -3.351], [-6.702, 7.841, -3.351], [-4.468, 6.376, -3.351], [-2.234, 7.841, -3.351], [-13.403, 6.376, -3.351], [-11.169, 7.841, -3.351], [0.0, 6.376, -3.351], [-2.234, 1.464, -3.351], [-8.936, 4.912, -1.117], [-6.702, 9.564, -1.117], [-4.468, 4.912, -1.117], [-6.702, 3.188, -1.117], [-8.936, 11.288, -1.117], [2.234, 3.188, -1.117], [0.0, 4.912, -1.117], [-2.234, 3.188, -1.117], [-8.936, 6.376, 1.117], [-6.702, 7.841, 1.117], [-4.468, 6.376, 1.117], [-2.234, 7.841, 1.117], [-13.403, 6.376, 1.117], [-11.169, 7.841, 1.117], [0.0, 6.376, 1.117], [-2.234, 1.464, 1.117], [-8.936, 4.912, 3.351], [-6.702, 9.564, 3.351], [-4.468, 4.912, 3.351], [-6.702, 3.188, 3.351], [-8.936, 11.288, 3.351], [2.234, 3.188, 3.351], [0.0, 4.912, 3.351], [-2.234, 3.188, 3.351], [-8.936, 6.376, 5.585], [-6.702, 7.841, 5.585], [-4.468, 6.376, 5.585], [-2.234, 7.841, 5.585], [-13.403, 6.376, 5.585], [-11.169, 7.841, 5.585], [0.0, 6.376, 5.585], [-2.234, 1.464, 5.585], [-8.894, 4.849, 7.727], [-6.736, 9.61, 7.738], [-4.427, 4.879, 7.738], [-6.644, 3.104, 7.886], [-9.011, 11.25, 7.798], [2.174, 3.109, 7.911], [-0.017, 4.889, 7.823], [-2.207, 3.09, 7.902], [-0.012, 6.782, 9.633], [-8.964, 6.845, 9.654], [-4.121, 6.386, 9.876], [-2.129, 1.381, 10.224], [-2.147, 8.036, 10.297], [-8.996, 12.338, 10.263], [-6.636, 8.248, 10.198], [-11.482, 7.818, 10.385], [-8.066, 10.188, 11.287], [-5.065, 5.163, 11.843], [-1.331, 2.082, 13.001], [-9.464, 11.744, 13.052], [-2.382, 5.076, 13.38], [-11.815, 7.62, 13.363], [-9.051, 8.438, 13.398], [1.102, 4.127, 13.582], [-6.276, 11.274, 13.586], [-6.803, 3.825, 13.602], [0.314, 7.721, 13.824], [-5.498, 7.588, 13.95], [2.579, 6.597, 15.487], [-4.383, 9.947, 15.468], [-2.752, 3.316, 15.613], [-10.272, 9.898, 15.621], [-3.435, 6.556, 15.614], [-9.491, 6.638, 15.67], [-0.429, 5.57, 15.789], [-7.31, 8.877, 15.897], [0.207, 2.4, 15.961], [-7.96, 12.045, 15.962], [-6.561, 5.636, 15.951], [-1.302, 8.825, 15.985], [-4.379, 4.619, 17.846], [-11.05, 7.863, 17.964], [-5.075, 7.841, 17.926], [1.62, 4.681, 17.972], [0.898, 7.822, 17.978], [-5.842, 11.019, 17.971], [-7.367, 3.714, 18.295], [-1.353, 3.763, 18.312], [-2.079, 6.846, 18.332], [-8.84, 10.102, 18.35], [-0.637, 0.537, 18.355], [-8.076, 6.964, 18.348], [-6.737, 9.043, 20.348], [-11.964, 5.858, 20.367], [0.703, 2.662, 20.384], [-0.036, 5.838, 20.388], [-5.252, 2.654, 20.323], [-5.99, 5.861, 20.32], [-9.753, 8.149, 20.789], [2.909, 4.957, 20.807], [-2.293, 1.755, 20.793], [-3.04, 4.92, 20.76], [-3.792, 8.133, 20.752], [-9.004, 4.958, 20.766], [-8.396, 10.272, 22.763], [-0.201, 0.708, 22.81], [-0.93, 3.879, 22.808], [-1.679, 7.082, 22.724], [-6.896, 3.907, 22.71], [-7.638, 7.084, 22.747], [2.01, 2.996, 23.232], [1.263, 6.168, 23.232], [-3.945, 2.957, 23.156], [-4.686, 6.172, 23.154], [-5.442, 9.381, 23.151], [-10.652, 6.189, 23.167]]}, "structure_relaxed_in_r2scan": {"lattice_angstrom": [[4.468, 6.376, 0.0], [-13.403, 6.376, 0.0], [-4.036, -1.807, 42.859]], "species": ["Hf", "Hf", "Hf", "Hf", "Hf", "Hf", "Hf", "Hf", "Hf", "Hf", "Hf", "Hf", "Hf", "Hf", "Hf", "Hf", "Hf", "Hf", "Hf", "Hf", "Hf", "Hf", "Hf", "Hf", "Zn", "Zn", "Te", "Te", "Te", "Te", "Te", "Zn", "Zn", "Te", "Te", "Te", "Te", "Cd", "Te", "Te", "Cd", "Cd", "Cd", "Zn", "Te", "Zn", "Te", "Zn", "Te", "Zn", "Te", "Te", "Cd", "Te", "Cd", "Te", "Cd", "Te", "Cd", "Zn", "Te", "Zn", "Te", "Zn", "Te", "Zn", "Te", "Te", "Cd", "Te", "Cd", "Te", "Cd", "Te", "Cd", "Zn", "Te", "Zn", "Te", "Zn", "Te", "Zn", "Te", "Te", "Cd", "Te", "Cd", "Te", "Cd", "Te", "Cd", "Zn", "Te", "Zn", "Te", "Zn", "Te", "Zn", "Te", "Te", "Cd", "Te", "Cd", "Te", "Cd", "Te", "Cd", "Zn", "Cd", "Zn", "Te", "Te", "Zn", "Te", "Te", "Zn", "Cd", "Cd", "Cd", "Te", "Hf", "Te", "Te", "Te", "Te", "Te", "Te", "Hf", "Hf", "Hf", "Hf", "Hf", "Hf", "Hf", "Hf", "Hf", "Hf", "Hf", "Hf", "Hf", "Hf", "Hf", "Hf", "Hf", "Hf", "Hf", "Hf", "Hf", "Hf", "Hf", "Hf", "Hf", "Hf", "Hf", "Hf", "Hf", "Hf", "Hf", "Hf", "Hf", "Hf", "Hf", "Hf", "Hf", "Hf", "Hf", "Hf", "Hf", "Hf", "Hf", "Hf", "Hf", "Hf", "Hf", "Hf"], "cartesian_positions_angstrom": [[1.422, 6.905, -17.74], [-3.768, 3.767, -17.738], [-5.259, 10.094, -17.677], [-4.541, 6.966, -17.711], [-10.476, 6.964, -17.623], [2.145, 3.783, -17.604], [-1.6, 5.989, -17.35], [-0.867, 2.811, -17.349], [-7.564, 5.996, -17.361], [-2.318, 9.195, -17.348], [-8.273, 9.157, -17.254], [-9.026, 12.372, -17.227], [-0.15, 8.276, -15.468], [-5.352, 5.003, -15.354], [-6.769, 11.393, -15.309], [1.237, 1.852, -15.273], [0.529, 5.047, -15.187], [-6.118, 8.296, -15.197], [-1.731, 0.966, -15.023], [-3.151, 7.197, -14.991], [-2.463, 4.09, -14.966], [-8.288, 4.065, -14.954], [-9.778, 10.234, -14.837], [-8.971, 7.083, -14.925], [-5.951, 3.077, -13.345], [-13.016, 6.254, -13.368], [-0.651, 2.89, -13.072], [-0.988, 6.636, -13.155], [-6.859, 6.195, -13.092], [-7.516, 9.882, -12.953], [2.313, 5.457, -12.863], [-4.039, 5.353, -12.823], [-9.673, 5.296, -12.71], [-4.038, 8.652, -12.585], [-10.678, 7.94, -12.668], [-4.425, 4.824, -10.185], [-8.958, 5.013, -10.035], [-2.306, 9.549, -10.233], [-8.902, 11.555, -9.977], [0.085, 4.996, -9.946], [-11.046, 9.755, -9.939], [-6.77, 9.858, -9.673], [-2.083, 3.401, -9.66], [-8.973, 6.415, -7.789], [-6.68, 7.784, -7.84], [-4.416, 6.341, -7.883], [-2.246, 7.883, -7.916], [-13.388, 6.423, -7.729], [-11.153, 7.888, -7.829], [-0.041, 6.355, -7.779], [-2.26, 1.43, -7.755], [-8.936, 4.912, -5.585], [-6.702, 9.564, -5.585], [-4.468, 4.912, -5.585], [-6.702, 3.188, -5.585], [-8.936, 11.288, -5.585], [2.234, 3.188, -5.585], [0.0, 4.912, -5.585], [-2.234, 3.188, -5.585], [-8.936, 6.376, -3.351], [-6.702, 7.841, -3.351], [-4.468, 6.376, -3.351], [-2.234, 7.841, -3.351], [-13.403, 6.376, -3.351], [-11.169, 7.841, -3.351], [0.0, 6.376, -3.351], [-2.234, 1.464, -3.351], [-8.936, 4.912, -1.117], [-6.702, 9.564, -1.117], [-4.468, 4.912, -1.117], [-6.702, 3.188, -1.117], [-8.936, 11.288, -1.117], [2.234, 3.188, -1.117], [0.0, 4.912, -1.117], [-2.234, 3.188, -1.117], [-8.936, 6.376, 1.117], [-6.702, 7.841, 1.117], [-4.468, 6.376, 1.117], [-2.234, 7.841, 1.117], [-13.403, 6.376, 1.117], [-11.169, 7.841, 1.117], [0.0, 6.376, 1.117], [-2.234, 1.464, 1.117], [-8.936, 4.912, 3.351], [-6.702, 9.564, 3.351], [-4.468, 4.912, 3.351], [-6.702, 3.188, 3.351], [-8.936, 11.288, 3.351], [2.234, 3.188, 3.351], [0.0, 4.912, 3.351], [-2.234, 3.188, 3.351], [-8.936, 6.376, 5.585], [-6.702, 7.841, 5.585], [-4.468, 6.376, 5.585], [-2.234, 7.841, 5.585], [-13.403, 6.376, 5.585], [-11.169, 7.841, 5.585], [0.0, 6.376, 5.585], [-2.234, 1.464, 5.585], [-8.901, 4.85, 7.728], [-6.748, 9.597, 7.767], [-4.42, 4.863, 7.697], [-6.641, 3.107, 7.895], [-9.015, 11.244, 7.772], [2.169, 3.105, 7.929], [-0.024, 4.884, 7.812], [-2.217, 3.076, 7.924], [-0.011, 6.807, 9.6], [-8.977, 6.856, 9.666], [-4.109, 6.321, 9.868], [-2.139, 1.381, 10.224], [-2.162, 8.018, 10.27], [-9.017, 12.338, 10.247], [-6.65, 8.247, 10.218], [-11.492, 7.824, 10.39], [-8.085, 10.201, 11.299], [-5.033, 5.133, 11.862], [-1.297, 2.057, 13.074], [-9.478, 11.788, 13.059], [-2.386, 5.07, 13.45], [-11.812, 7.6, 13.398], [-9.021, 8.429, 13.431], [1.108, 4.129, 13.625], [-6.257, 11.247, 13.621], [-6.794, 3.846, 13.621], [0.308, 7.724, 13.796], [-5.471, 7.577, 13.885], [2.572, 6.602, 15.489], [-4.346, 9.92, 15.564], [-2.77, 3.282, 15.646], [-10.26, 9.905, 15.64], [-3.483, 6.58, 15.627], [-9.507, 6.604, 15.698], [-0.434, 5.594, 15.824], [-7.251, 8.826, 15.911], [0.215, 2.379, 15.993], [-7.987, 12.022, 15.973], [-6.545, 5.632, 15.982], [-1.293, 8.839, 15.986], [-4.317, 4.645, 17.913], [-11.022, 7.862, 17.996], [-5.065, 7.833, 17.986], [1.634, 4.656, 17.987], [0.911, 7.862, 18.008], [-5.839, 11.052, 17.996], [-7.36, 3.714, 18.321], [-1.363, 3.741, 18.322], [-2.093, 6.874, 18.338], [-8.83, 10.09, 18.35], [-0.652, 0.523, 18.339], [-8.086, 6.937, 18.365], [-6.743, 9.04, 20.353], [-11.968, 5.856, 20.358], [0.713, 2.656, 20.377], [-0.031, 5.846, 20.372], [-5.252, 2.656, 20.325], [-5.994, 5.846, 20.322], [-9.756, 8.146, 20.783], [2.902, 4.964, 20.792], [-2.288, 1.765, 20.782], [-3.044, 4.935, 20.742], [-3.785, 8.141, 20.76], [-9.004, 4.96, 20.771], [-8.406, 10.266, 22.749], [-0.206, 0.706, 22.788], [-0.924, 3.89, 22.776], [-1.686, 7.077, 22.715], [-6.897, 3.904, 22.723], [-7.641, 7.082, 22.737], [2.004, 3.006, 23.22], [1.272, 6.195, 23.21], [-3.941, 2.986, 23.142], [-4.688, 6.188, 23.15], [-5.448, 9.394, 23.152], [-10.658, 6.193, 23.164]]}}, {"contact_face": "(10-11)", "contact_strains_percent": [6.7, -3.3], "area_angstrom2": 114.0, "formula": "Cd23Hf69Te52Zn21", "electron_barrier_eV": 0.53, "hole_barrier_eV": 0.94, "interface_energy_J_per_m2": 0.18, "rough_electron_barriers_at_the_semiconductors_upper_and_lower_faces_from_the_field_in_its_middle_eV": [0.91, 0.16], "k_mesh": [4, 2, 1], "largest_force_eV_per_angstrom": 0.097, "relaxation_settled": true, "thickest_mixed_layer_angstrom": 0.8, "contact_atoms": 69, "contact_atoms_over_3.6_angstrom_from_the_semiconductors": 39, "structure_from_the_learned_potential": {"lattice_angstrom": [[0.0, 6.376, 0.0], [-17.871, 0.0, 0.0], [-0.145, -1.59, 40.594]], "species": ["Hf", "Hf", "Hf", "Hf", "Hf", "Hf", "Hf", "Hf", "Hf", "Hf", "Hf", "Hf", "Hf", "Te", "Hf", "Hf", "Hf", "Hf", "Te", "Te", "Hf", "Hf", "Hf", "Hf", "Te", "Cd", "Te", "Cd", "Te", "Cd", "Te", "Te", "Cd", "Zn", "Te", "Zn", "Te", "Zn", "Te", "Zn", "Te", "Te", "Cd", "Te", "Cd", "Te", "Cd", "Te", "Cd", "Zn", "Te", "Zn", "Te", "Zn", "Te", "Zn", "Te", "Te", "Cd", "Te", "Cd", "Te", "Cd", "Te", "Cd", "Zn", "Te", "Zn", "Te", "Zn", "Te", "Zn", "Te", "Te", "Cd", "Te", "Cd", "Te", "Cd", "Te", "Cd", "Zn", "Te", "Zn", "Te", "Zn", "Te", "Zn", "Te", "Te", "Cd", "Te", "Cd", "Te", "Cd", "Te", "Cd", "Zn", "Zn", "Zn", "Zn", "Te", "Te", "Te", "Te", "Cd", "Te", "Cd", "Te", "Te", "Cd", "Te", "Te", "Te", "Te", "Zn", "Te", "Hf", "Hf", "Hf", "Hf", "Hf", "Hf", "Hf", "Hf", "Hf", "Hf", "Hf", "Hf", "Hf", "Hf", "Hf", "Hf", "Hf", "Hf", "Hf", "Hf", "Hf", "Hf", "Hf", "Hf", "Hf", "Hf", "Hf", "Hf", "Hf", "Hf", "Hf", "Hf", "Hf", "Hf", "Hf", "Hf", "Hf", "Hf", "Hf", "Hf", "Hf", "Hf", "Hf", "Hf", "Hf", "Hf", "Hf", "Hf"], "cartesian_positions_angstrom": [[-13.192, 1.174, -15.342], [-1.237, -0.062, -15.43], [-13.097, 4.369, -15.267], [-1.207, 3.15, -15.347], [-7.287, 2.176, -15.248], [-7.215, 5.344, -15.224], [-4.472, 0.291, -15.067], [-4.477, 3.536, -15.015], [-10.396, 5.83, -14.889], [-10.35, 2.716, -14.762], [-16.321, 4.586, -14.721], [-16.31, 1.402, -14.715], [-2.591, 1.549, -13.119], [-2.624, 4.854, -13.15], [-14.197, 2.937, -12.988], [-14.244, 5.965, -12.921], [-8.332, 3.854, -12.773], [-8.449, 0.595, -12.782], [-11.746, 1.159, -12.653], [-5.642, 1.892, -12.695], [-0.096, 6.183, -12.582], [-0.075, 3.086, -12.514], [-5.633, 5.258, -12.535], [-11.403, 4.528, -12.368], [-15.923, 1.328, -11.381], [-9.667, 2.299, -10.484], [-9.34, 5.468, -10.372], [-2.344, 2.622, -10.359], [-13.402, 4.785, -10.217], [-6.833, 3.298, -10.131], [-0.275, 4.821, -9.945], [-4.426, 4.843, -9.892], [-15.749, 3.556, -9.379], [-13.249, -0.032, -7.863], [-15.61, 1.335, -7.703], [-8.995, 0.126, -7.685], [-11.153, 1.639, -8.021], [-4.53, 0.008, -7.759], [-6.733, 1.522, -7.895], [-17.969, 0.059, -7.703], [-2.3, 1.462, -7.795], [-13.403, 4.912, -5.585], [-15.637, 3.188, -5.585], [-8.936, 4.912, -5.585], [-11.169, 3.188, -5.585], [-4.468, 4.912, -5.585], [-6.702, 3.188, -5.585], [-17.871, 4.912, -5.585], [-2.234, 3.188, -5.585], [-13.403, 0.0, -3.351], [-15.637, 1.464, -3.351], [-8.936, 0.0, -3.351], [-11.169, 1.464, -3.351], [-4.468, 0.0, -3.351], [-6.702, 1.464, -3.351], [-17.871, 0.0, -3.351], [-2.234, 1.464, -3.351], [-13.403, 4.912, -1.117], [-15.637, 3.188, -1.117], [-8.936, 4.912, -1.117], [-11.169, 3.188, -1.117], [-4.468, 4.912, -1.117], [-6.702, 3.188, -1.117], [-17.871, 4.912, -1.117], [-2.234, 3.188, -1.117], [-13.403, 0.0, 1.117], [-15.637, 1.464, 1.117], [-8.936, 0.0, 1.117], [-11.169, 1.464, 1.117], [-4.468, 0.0, 1.117], [-6.702, 1.464, 1.117], [-17.871, 0.0, 1.117], [-2.234, 1.464, 1.117], [-13.403, 4.912, 3.351], [-15.637, 3.188, 3.351], [-8.936, 4.912, 3.351], [-11.169, 3.188, 3.351], [-4.468, 4.912, 3.351], [-6.702, 3.188, 3.351], [-17.871, 4.912, 3.351], [-2.234, 3.188, 3.351], [-13.403, 0.0, 5.585], [-15.637, 1.464, 5.585], [-8.936, 0.0, 5.585], [-11.169, 1.464, 5.585], [-4.468, 0.0, 5.585], [-6.702, 1.464, 5.585], [-17.871, 0.0, 5.585], [-2.234, 1.464, 5.585], [-13.426, 4.795, 7.731], [-15.68, 3.058, 7.933], [-8.935, 4.887, 7.773], [-11.131, 3.087, 7.93], [-4.47, 4.902, 7.827], [-6.739, 3.139, 7.928], [-17.859, 4.863, 7.7], [-2.211, 3.146, 7.855], [-13.471, 0.336, 9.482], [-4.365, 0.441, 9.625], [-17.861, 0.022, 9.843], [-9.052, -0.022, 9.984], [-11.244, 1.446, 10.211], [-2.123, 1.624, 10.225], [-15.688, 1.48, 10.267], [-6.716, 1.46, 10.297], [-18.217, 4.335, 11.44], [-9.202, 4.354, 11.796], [-6.975, 2.567, 12.987], [-2.515, 5.797, 13.345], [-13.262, 2.644, 13.394], [-11.427, 4.743, 13.522], [-15.367, 5.931, 13.779], [-9.897, 1.034, 13.876], [-6.256, 5.991, 13.975], [-17.935, 2.761, 14.004], [-0.11, 6.053, 14.154], [-3.878, 2.617, 14.2], [-8.615, 4.577, 14.64], [-1.944, 4.21, 15.777], [-13.714, 4.352, 15.696], [-13.697, 1.098, 15.717], [-1.915, 1.012, 15.825], [-7.897, 1.718, 15.847], [-11.011, 2.759, 15.959], [-5.556, 3.932, 16.069], [-16.675, 1.27, 16.138], [-16.694, 4.474, 16.14], [-11.016, 5.918, 16.213], [-4.99, 0.763, 16.216], [-9.033, 3.98, 17.803], [-14.992, 2.802, 18.053], [-3.465, 5.429, 18.058], [-15.009, 5.972, 18.164], [-3.361, 2.305, 18.208], [-9.236, 0.9, 18.306], [-0.375, 3.018, 18.318], [-0.4, -0.185, 18.288], [-12.239, 4.275, 18.466], [-6.471, 2.315, 18.513], [-12.31, 1.152, 18.501], [-6.474, 5.586, 18.524], [-10.553, 2.549, 20.55], [-10.562, 5.76, 20.53], [-16.496, 4.494, 20.469], [-4.72, 3.793, 20.532], [-16.464, 1.298, 20.462], [-4.631, 0.585, 20.549], [-13.748, 2.801, 20.898], [-13.753, 5.977, 20.94], [-1.801, 4.823, 20.759], [-7.88, 3.991, 20.86], [-1.737, 1.633, 20.791], [-7.812, 0.774, 20.976], [-11.932, 4.227, 22.904], [-11.922, 1.039, 22.945], [-17.869, -0.142, 22.859], [-6.058, 5.369, 22.919], [-17.868, 3.035, 22.862], [-6.032, 2.186, 22.923], [-15.168, 4.505, 23.306], [-15.145, 1.318, 23.323], [-3.166, 0.193, 23.25], [-9.226, 5.641, 23.312], [-3.187, 3.359, 23.127], [-9.213, 2.467, 23.326]]}, "structure_relaxed_in_r2scan": {"lattice_angstrom": [[0.0, 6.376, 0.0], [-17.871, 0.0, 0.0], [-0.137, -1.536, 40.581]], "species": ["Hf", "Hf", "Hf", "Hf", "Hf", "Hf", "Hf", "Hf", "Hf", "Hf", "Hf", "Hf", "Hf", "Te", "Hf", "Hf", "Hf", "Hf", "Te", "Te", "Hf", "Hf", "Hf", "Hf", "Te", "Cd", "Te", "Cd", "Te", "Cd", "Te", "Te", "Cd", "Zn", "Te", "Zn", "Te", "Zn", "Te", "Zn", "Te", "Te", "Cd", "Te", "Cd", "Te", "Cd", "Te", "Cd", "Zn", "Te", "Zn", "Te", "Zn", "Te", "Zn", "Te", "Te", "Cd", "Te", "Cd", "Te", "Cd", "Te", "Cd", "Zn", "Te", "Zn", "Te", "Zn", "Te", "Zn", "Te", "Te", "Cd", "Te", "Cd", "Te", "Cd", "Te", "Cd", "Zn", "Te", "Zn", "Te", "Zn", "Te", "Zn", "Te", "Te", "Cd", "Te", "Cd", "Te", "Cd", "Te", "Cd", "Zn", "Zn", "Zn", "Zn", "Te", "Te", "Te", "Te", "Cd", "Te", "Cd", "Te", "Te", "Cd", "Te", "Te", "Te", "Te", "Zn", "Te", "Hf", "Hf", "Hf", "Hf", "Hf", "Hf", "Hf", "Hf", "Hf", "Hf", "Hf", "Hf", "Hf", "Hf", "Hf", "Hf", "Hf", "Hf", "Hf", "Hf", "Hf", "Hf", "Hf", "Hf", "Hf", "Hf", "Hf", "Hf", "Hf", "Hf", "Hf", "Hf", "Hf", "Hf", "Hf", "Hf", "Hf", "Hf", "Hf", "Hf", "Hf", "Hf", "Hf", "Hf", "Hf", "Hf", "Hf", "Hf"], "cartesian_positions_angstrom": [[-13.18, 1.103, -15.354], [-1.23, -0.172, -15.446], [-13.101, 4.334, -15.3], [-1.149, 2.989, -15.324], [-7.28, 2.174, -15.221], [-7.233, 5.336, -15.244], [-4.518, 0.362, -15.099], [-4.488, 3.563, -15.038], [-10.431, 5.872, -14.883], [-10.403, 2.734, -14.751], [-16.302, 4.531, -14.761], [-16.305, 1.357, -14.701], [-2.594, 1.481, -13.12], [-2.63, 4.808, -13.182], [-14.229, 2.912, -13.012], [-14.231, 5.888, -12.905], [-8.346, 3.857, -12.786], [-8.403, 0.593, -12.79], [-11.739, 1.165, -12.637], [-5.597, 1.922, -12.668], [-0.098, 6.098, -12.59], [-0.105, 3.082, -12.508], [-5.624, 5.267, -12.524], [-11.418, 4.509, -12.385], [-15.947, 1.289, -11.434], [-9.607, 2.281, -10.485], [-9.361, 5.493, -10.374], [-2.316, 2.609, -10.371], [-13.372, 4.784, -10.195], [-6.857, 3.431, -10.127], [-0.271, 4.824, -9.931], [-4.394, 4.873, -9.894], [-15.746, 3.527, -9.506], [-13.253, -0.041, -7.883], [-15.604, 1.361, -7.727], [-8.996, 0.156, -7.668], [-11.155, 1.636, -8.006], [-4.54, 0.029, -7.76], [-6.741, 1.55, -7.905], [-17.956, 0.069, -7.713], [-2.299, 1.47, -7.79], [-13.403, 4.912, -5.585], [-15.637, 3.188, -5.585], [-8.936, 4.912, -5.585], [-11.169, 3.188, -5.585], [-4.468, 4.912, -5.585], [-6.702, 3.188, -5.585], [-17.871, 4.912, -5.585], [-2.234, 3.188, -5.585], [-13.403, 0.0, -3.351], [-15.637, 1.464, -3.351], [-8.936, 0.0, -3.351], [-11.169, 1.464, -3.351], [-4.468, 0.0, -3.351], [-6.702, 1.464, -3.351], [-17.871, 0.0, -3.351], [-2.234, 1.464, -3.351], [-13.403, 4.912, -1.117], [-15.637, 3.188, -1.117], [-8.936, 4.912, -1.117], [-11.169, 3.188, -1.117], [-4.468, 4.912, -1.117], [-6.702, 3.188, -1.117], [-17.871, 4.912, -1.117], [-2.234, 3.188, -1.117], [-13.403, 0.0, 1.117], [-15.637, 1.464, 1.117], [-8.936, 0.0, 1.117], [-11.169, 1.464, 1.117], [-4.468, 0.0, 1.117], [-6.702, 1.464, 1.117], [-17.871, 0.0, 1.117], [-2.234, 1.464, 1.117], [-13.403, 4.912, 3.351], [-15.637, 3.188, 3.351], [-8.936, 4.912, 3.351], [-11.169, 3.188, 3.351], [-4.468, 4.912, 3.351], [-6.702, 3.188, 3.351], [-17.871, 4.912, 3.351], [-2.234, 3.188, 3.351], [-13.403, 0.0, 5.585], [-15.637, 1.464, 5.585], [-8.936, 0.0, 5.585], [-11.169, 1.464, 5.585], [-4.468, 0.0, 5.585], [-6.702, 1.464, 5.585], [-17.871, 0.0, 5.585], [-2.234, 1.464, 5.585], [-13.422, 4.789, 7.718], [-15.681, 3.062, 7.94], [-8.93, 4.89, 7.781], [-11.125, 3.093, 7.939], [-4.473, 4.911, 7.829], [-6.739, 3.129, 7.952], [-17.85, 4.867, 7.692], [-2.209, 3.164, 7.855], [-13.457, 0.347, 9.452], [-4.363, 0.462, 9.623], [-17.84, 0.051, 9.833], [-9.039, -0.017, 10.016], [-11.241, 1.449, 10.201], [-2.113, 1.644, 10.21], [-15.664, 1.494, 10.264], [-6.696, 1.471, 10.317], [-18.25, 4.308, 11.401], [-9.162, 4.371, 11.831], [-6.922, 2.616, 13.076], [-2.529, 5.802, 13.341], [-13.248, 2.634, 13.435], [-11.427, 4.735, 13.544], [-15.305, 5.908, 13.768], [-9.862, 1.086, 13.906], [-6.255, 5.983, 13.992], [-17.95, 2.76, 14.016], [-0.087, 6.0, 14.074], [-3.907, 2.612, 14.095], [-8.628, 4.608, 14.712], [-2.03, 4.219, 15.761], [-13.718, 4.336, 15.739], [-13.698, 1.054, 15.734], [-1.933, 1.026, 15.774], [-7.894, 1.733, 15.895], [-11.023, 2.753, 16.022], [-5.485, 3.923, 16.067], [-16.661, 1.211, 16.102], [-16.705, 4.479, 16.128], [-11.056, 5.912, 16.217], [-4.96, 0.781, 16.23], [-9.052, 3.984, 17.866], [-15.006, 2.771, 18.075], [-3.5, 5.475, 18.104], [-15.004, 5.936, 18.152], [-3.346, 2.376, 18.177], [-9.268, 0.915, 18.3], [-0.313, 2.928, 18.315], [-0.368, -0.258, 18.271], [-12.279, 4.273, 18.506], [-6.462, 2.309, 18.545], [-12.356, 1.124, 18.537], [-6.511, 5.592, 18.525], [-10.546, 2.53, 20.557], [-10.554, 5.747, 20.514], [-16.533, 4.445, 20.426], [-4.757, 3.837, 20.521], [-16.496, 1.237, 20.432], [-4.655, 0.608, 20.527], [-13.749, 2.761, 20.912], [-13.746, 5.946, 20.945], [-1.798, 4.779, 20.769], [-7.9, 4.013, 20.858], [-1.741, 1.578, 20.773], [-7.817, 0.806, 20.976], [-11.94, 4.218, 22.879], [-11.938, 1.04, 22.932], [-17.871, -0.188, 22.863], [-6.047, 5.395, 22.91], [-17.901, 2.977, 22.826], [-6.032, 2.221, 22.904], [-15.162, 4.465, 23.315], [-15.138, 1.284, 23.342], [-3.119, 0.184, 23.218], [-9.204, 5.639, 23.319], [-3.206, 3.363, 23.092], [-9.217, 2.461, 23.353]]}}, {"contact_face": "(10-10)", "contact_strains_percent": [6.8, -5.5], "area_angstrom2": 114.0, "formula": "Cd21Hf67Te49Zn20", "electron_barrier_eV": 0.22, "hole_barrier_eV": 1.25, "interface_energy_J_per_m2": 0.2, "rough_electron_barriers_at_the_semiconductors_upper_and_lower_faces_from_the_field_in_its_middle_eV": [-0.02, 0.46], "depth_of_the_deepest_atom_whose_bonding_differs_from_the_bulks_angstrom": 4.9, "k_mesh": [4, 2, 1], "largest_force_eV_per_angstrom": 0.059, "relaxation_settled": true, "thickest_mixed_layer_angstrom": 1.7, "contact_atoms": 67, "contact_atoms_over_3.6_angstrom_from_the_semiconductors": 35, "structure_from_the_learned_potential": {"lattice_angstrom": [[0.0, 6.376, 0.0], [-17.871, 0.0, 0.0], [-5.451, 0.996, 38.344]], "species": ["Hf", "Hf", "Hf", "Hf", "Hf", "Hf", "Hf", "Hf", "Hf", "Hf", "Hf", "Hf", "Hf", "Hf", "Te", "Hf", "Hf", "Hf", "Hf", "Hf", "Hf", "Te", "Te", "Te", "Te", "Hf", "Cd", "Cd", "Te", "Te", "Te", "Te", "Cd", "Cd", "Zn", "Te", "Zn", "Te", "Zn", "Te", "Zn", "Te", "Te", "Cd", "Te", "Cd", "Te", "Cd", "Te", "Cd", "Zn", "Te", "Zn", "Te", "Zn", "Te", "Zn", "Te", "Te", "Cd", "Te", "Cd", "Te", "Cd", "Te", "Cd", "Zn", "Te", "Zn", "Te", "Zn", "Te", "Zn", "Te", "Te", "Cd", "Te", "Cd", "Te", "Cd", "Te", "Cd", "Zn", "Te", "Zn", "Te", "Zn", "Te", "Zn", "Te", "Te", "Cd", "Te", "Cd", "Te", "Cd", "Te", "Cd", "Zn", "Te", "Zn", "Zn", "Te", "Te", "Cd", "Te", "Te", "Te", "Hf", "Hf", "Hf", "Te", "Hf", "Te", "Zn", "Hf", "Hf", "Hf", "Hf", "Hf", "Hf", "Hf", "Hf", "Hf", "Hf", "Hf", "Hf", "Hf", "Hf", "Hf", "Hf", "Hf", "Hf", "Hf", "Hf", "Hf", "Hf", "Hf", "Hf", "Hf", "Hf", "Hf", "Hf", "Hf", "Hf", "Hf", "Hf", "Hf", "Hf", "Hf", "Hf", "Hf", "Hf", "Hf", "Hf", "Hf", "Hf"], "cartesian_positions_angstrom": [[-16.016, 2.107, -16.116], [-0.682, 0.276, -16.088], [-13.364, 3.905, -16.052], [-8.36, 1.221, -16.001], [-10.922, 5.84, -15.894], [-5.75, 3.011, -15.94], [-3.228, 4.928, -15.73], [-9.621, 3.6, -14.626], [-7.057, 5.296, -14.588], [-14.593, 6.163, -14.461], [-17.184, 4.5, -14.442], [-1.794, 2.704, -14.365], [-12.06, 1.698, -14.361], [-4.471, 0.86, -14.238], [-17.215, 1.078, -13.432], [-14.739, 3.149, -13.449], [-7.251, 2.451, -13.314], [-1.798, 5.573, -12.962], [-9.423, 6.224, -13.04], [-4.634, 4.061, -12.923], [-12.22, 4.76, -12.984], [-10.176, 2.429, -12.105], [-6.366, 0.065, -12.087], [-2.922, 1.752, -11.901], [-13.455, 0.922, -11.932], [-15.612, 5.365, -11.729], [-15.78, 2.573, -10.592], [-6.618, 3.22, -10.486], [-0.182, 5.185, -10.244], [-8.952, 5.24, -10.068], [-4.16, 4.819, -9.955], [-13.532, 4.544, -9.82], [-1.993, 3.181, -9.494], [-10.927, 3.433, -9.486], [-13.494, -0.034, -7.82], [-15.702, 1.479, -7.964], [-8.836, 0.12, -7.752], [-11.209, 1.374, -7.727], [-4.616, 0.018, -7.815], [-6.68, 1.654, -7.98], [-17.832, -0.041, -7.791], [-2.235, 1.271, -7.608], [-13.403, 4.912, -5.585], [-15.637, 3.188, -5.585], [-8.936, 4.912, -5.585], [-11.169, 3.188, -5.585], [-4.468, 4.912, -5.585], [-6.702, 3.188, -5.585], [-17.871, 4.912, -5.585], [-2.234, 3.188, -5.585], [-13.403, 0.0, -3.351], [-15.637, 1.464, -3.351], [-8.936, 0.0, -3.351], [-11.169, 1.464, -3.351], [-4.468, 0.0, -3.351], [-6.702, 1.464, -3.351], [-17.871, 0.0, -3.351], [-2.234, 1.464, -3.351], [-13.403, 4.912, -1.117], [-15.637, 3.188, -1.117], [-8.936, 4.912, -1.117], [-11.169, 3.188, -1.117], [-4.468, 4.912, -1.117], [-6.702, 3.188, -1.117], [-17.871, 4.912, -1.117], [-2.234, 3.188, -1.117], [-13.403, 0.0, 1.117], [-15.637, 1.464, 1.117], [-8.936, 0.0, 1.117], [-11.169, 1.464, 1.117], [-4.468, 0.0, 1.117], [-6.702, 1.464, 1.117], [-17.871, 0.0, 1.117], [-2.234, 1.464, 1.117], [-13.403, 4.912, 3.351], [-15.637, 3.188, 3.351], [-8.936, 4.912, 3.351], [-11.169, 3.188, 3.351], [-4.468, 4.912, 3.351], [-6.702, 3.188, 3.351], [-17.871, 4.912, 3.351], [-2.234, 3.188, 3.351], [-13.403, 0.0, 5.585], [-15.637, 1.464, 5.585], [-8.936, 0.0, 5.585], [-11.169, 1.464, 5.585], [-4.468, 0.0, 5.585], [-6.702, 1.464, 5.585], [-17.871, 0.0, 5.585], [-2.234, 1.464, 5.585], [-13.503, 4.896, 7.799], [-15.597, 2.978, 7.993], [-8.961, 5.186, 7.961], [-11.086, 3.575, 7.375], [-4.496, 4.956, 7.819], [-6.865, 3.573, 7.324], [-17.774, 4.846, 7.719], [-2.252, 3.298, 7.686], [-17.768, 0.141, 9.713], [-2.29, 1.392, 9.868], [-13.092, 6.017, 10.236], [-4.154, 5.784, 10.362], [-15.852, 1.644, 10.575], [-6.126, 1.066, 11.368], [-3.83, 3.332, 11.414], [-11.561, 3.565, 11.582], [-9.615, 0.167, 11.583], [-0.774, 4.817, 11.631], [-12.347, 0.06, 12.807], [-2.358, 0.772, 12.822], [-17.638, 2.427, 12.858], [-14.951, 4.67, 12.985], [-4.886, 5.476, 13.084], [-7.365, 3.879, 13.138], [-10.155, 1.924, 13.418], [-7.685, 0.406, 13.884], [-10.125, 4.817, 13.999], [-15.085, 1.264, 13.797], [-4.992, 2.179, 13.99], [-2.375, 3.999, 14.016], [-17.518, 5.938, 14.057], [-12.716, 2.999, 14.09], [-16.264, 3.526, 15.583], [-3.544, 0.007, 15.656], [-1.024, 1.803, 15.625], [-13.759, 5.539, 15.651], [-11.223, 0.877, 15.721], [-8.653, 2.731, 15.745], [-6.141, 4.602, 15.783], [-6.174, 1.263, 16.673], [-3.615, 3.124, 16.698], [-8.751, 5.886, 16.725], [-13.786, 2.196, 16.775], [-11.277, 4.029, 16.745], [-16.351, 0.425, 16.735], [-0.976, 4.945, 16.653], [-4.84, 5.451, 18.481], [-2.256, 0.874, 18.445], [-7.4, 3.601, 18.475], [-12.489, 6.324, 18.463], [-9.952, 1.795, 18.495], [-15.031, 4.521, 18.383], [-17.572, 2.708, 18.41], [-7.441, 0.396, 19.543], [-4.846, 2.212, 19.488], [-9.95, 4.947, 19.579], [-15.068, 1.31, 19.509], [-12.512, 3.111, 19.532], [-17.582, 5.879, 19.509], [-2.261, 4.034, 19.449], [-6.143, 4.509, 21.235], [-3.518, 6.284, 21.198], [-8.64, 2.705, 21.341], [-13.766, 5.422, 21.114], [-11.174, 0.906, 21.278], [-16.31, 3.556, 21.169], [-0.993, 1.778, 21.22]]}, "structure_relaxed_in_r2scan": {"lattice_angstrom": [[0.0, 6.376, 0.0], [-17.871, 0.0, 0.0], [-5.452, 0.989, 38.347]], "species": ["Hf", "Hf", "Hf", "Hf", "Hf", "Hf", "Hf", "Hf", "Hf", "Hf", "Hf", "Hf", "Hf", "Hf", "Te", "Hf", "Hf", "Hf", "Hf", "Hf", "Hf", "Te", "Te", "Te", "Te", "Hf", "Cd", "Cd", "Te", "Te", "Te", "Te", "Cd", "Cd", "Zn", "Te", "Zn", "Te", "Zn", "Te", "Zn", "Te", "Te", "Cd", "Te", "Cd", "Te", "Cd", "Te", "Cd", "Zn", "Te", "Zn", "Te", "Zn", "Te", "Zn", "Te", "Te", "Cd", "Te", "Cd", "Te", "Cd", "Te", "Cd", "Zn", "Te", "Zn", "Te", "Zn", "Te", "Zn", "Te", "Te", "Cd", "Te", "Cd", "Te", "Cd", "Te", "Cd", "Zn", "Te", "Zn", "Te", "Zn", "Te", "Zn", "Te", "Te", "Cd", "Te", "Cd", "Te", "Cd", "Te", "Cd", "Zn", "Te", "Zn", "Zn", "Te", "Te", "Cd", "Te", "Te", "Te", "Hf", "Hf", "Hf", "Te", "Hf", "Te", "Zn", "Hf", "Hf", "Hf", "Hf", "Hf", "Hf", "Hf", "Hf", "Hf", "Hf", "Hf", "Hf", "Hf", "Hf", "Hf", "Hf", "Hf", "Hf", "Hf", "Hf", "Hf", "Hf", "Hf", "Hf", "Hf", "Hf", "Hf", "Hf", "Hf", "Hf", "Hf", "Hf", "Hf", "Hf", "Hf", "Hf", "Hf", "Hf", "Hf", "Hf", "Hf", "Hf"], "cartesian_positions_angstrom": [[-16.052, 2.096, -16.063], [-0.703, 0.214, -16.08], [-13.354, 3.878, -16.02], [-8.368, 1.217, -15.974], [-10.939, 5.802, -15.883], [-5.722, 3.021, -15.93], [-3.204, 4.888, -15.635], [-9.593, 3.586, -14.705], [-7.067, 5.281, -14.677], [-14.587, 6.124, -14.468], [-17.197, 4.506, -14.542], [-1.717, 2.672, -14.394], [-12.049, 1.68, -14.395], [-4.468, 0.855, -14.312], [-17.207, 1.051, -13.399], [-14.786, 3.165, -13.44], [-7.245, 2.414, -13.344], [-1.824, 5.498, -12.924], [-9.368, 6.233, -13.102], [-4.668, 4.005, -12.951], [-12.225, 4.726, -12.996], [-10.18, 2.446, -12.144], [-6.36, 0.011, -12.13], [-2.903, 1.752, -11.95], [-13.471, 0.923, -11.963], [-15.588, 5.361, -11.708], [-15.846, 2.603, -10.606], [-6.642, 3.245, -10.539], [-0.147, 5.146, -10.202], [-8.977, 5.263, -10.082], [-4.105, 4.834, -9.997], [-13.575, 4.543, -9.756], [-1.99, 3.137, -9.529], [-10.973, 3.452, -9.541], [-13.484, -0.011, -7.84], [-15.694, 1.5, -7.935], [-8.831, 0.126, -7.78], [-11.197, 1.4, -7.728], [-4.604, 0.01, -7.862], [-6.669, 1.655, -7.975], [-17.812, -0.03, -7.796], [-2.225, 1.269, -7.597], [-13.403, 4.912, -5.585], [-15.637, 3.188, -5.585], [-8.936, 4.912, -5.585], [-11.169, 3.188, -5.585], [-4.468, 4.912, -5.585], [-6.702, 3.188, -5.585], [-17.871, 4.912, -5.585], [-2.234, 3.188, -5.585], [-13.403, 0.0, -3.351], [-15.637, 1.464, -3.351], [-8.936, 0.0, -3.351], [-11.169, 1.464, -3.351], [-4.468, 0.0, -3.351], [-6.702, 1.464, -3.351], [-17.871, 0.0, -3.351], [-2.234, 1.464, -3.351], [-13.403, 4.912, -1.117], [-15.637, 3.188, -1.117], [-8.936, 4.912, -1.117], [-11.169, 3.188, -1.117], [-4.468, 4.912, -1.117], [-6.702, 3.188, -1.117], [-17.871, 4.912, -1.117], [-2.234, 3.188, -1.117], [-13.403, 0.0, 1.117], [-15.637, 1.464, 1.117], [-8.936, 0.0, 1.117], [-11.169, 1.464, 1.117], [-4.468, 0.0, 1.117], [-6.702, 1.464, 1.117], [-17.871, 0.0, 1.117], [-2.234, 1.464, 1.117], [-13.403, 4.912, 3.351], [-15.637, 3.188, 3.351], [-8.936, 4.912, 3.351], [-11.169, 3.188, 3.351], [-4.468, 4.912, 3.351], [-6.702, 3.188, 3.351], [-17.871, 4.912, 3.351], [-2.234, 3.188, 3.351], [-13.403, 0.0, 5.585], [-15.637, 1.464, 5.585], [-8.936, 0.0, 5.585], [-11.169, 1.464, 5.585], [-4.468, 0.0, 5.585], [-6.702, 1.464, 5.585], [-17.871, 0.0, 5.585], [-2.234, 1.464, 5.585], [-13.523, 4.919, 7.817], [-15.645, 2.991, 8.024], [-8.98, 5.166, 7.951], [-11.138, 3.577, 7.398], [-4.519, 4.918, 7.774], [-6.889, 3.546, 7.353], [-17.802, 4.883, 7.735], [-2.24, 3.298, 7.711], [-17.786, 0.158, 9.807], [-2.339, 1.328, 9.836], [-13.119, 6.04, 10.265], [-4.21, 5.705, 10.312], [-15.784, 1.603, 10.506], [-6.081, 1.057, 11.372], [-3.737, 3.322, 11.439], [-11.533, 3.582, 11.581], [-9.597, 0.21, 11.611], [-0.75, 4.697, 11.618], [-12.339, 0.157, 12.835], [-2.267, 0.68, 12.749], [-17.553, 2.297, 12.849], [-14.95, 4.713, 12.999], [-4.872, 5.477, 13.054], [-7.33, 3.842, 13.149], [-10.132, 1.976, 13.414], [-7.699, 0.386, 13.935], [-10.107, 4.848, 13.999], [-15.06, 1.239, 14.071], [-4.949, 2.195, 14.042], [-2.314, 3.958, 14.076], [-17.53, 5.869, 14.063], [-12.689, 3.052, 14.1], [-16.28, 3.506, 15.575], [-3.504, -0.002, 15.628], [-1.016, 1.78, 15.605], [-13.756, 5.524, 15.698], [-11.225, 0.889, 15.696], [-8.612, 2.779, 15.738], [-6.123, 4.675, 15.791], [-6.149, 1.295, 16.698], [-3.608, 3.165, 16.727], [-8.733, 5.91, 16.742], [-13.779, 2.21, 16.775], [-11.261, 4.04, 16.759], [-16.36, 0.456, 16.745], [-0.97, 4.951, 16.702], [-4.839, 5.486, 18.448], [-2.264, 0.889, 18.416], [-7.384, 3.655, 18.457], [-12.483, 6.318, 18.453], [-9.944, 1.826, 18.491], [-15.05, 4.515, 18.395], [-17.587, 2.72, 18.419], [-7.432, 0.372, 19.531], [-4.855, 2.165, 19.51], [-9.933, 4.938, 19.572], [-15.077, 1.285, 19.5], [-12.516, 3.086, 19.528], [-17.595, 5.884, 19.531], [-2.28, 4.007, 19.489], [-6.142, 4.524, 21.228], [-3.52, 6.279, 21.192], [-8.629, 2.71, 21.309], [-13.765, 5.41, 21.074], [-11.158, 0.924, 21.266], [-16.304, 3.56, 21.136], [-1.018, 1.799, 21.236]]}}], "notes_on_the_results": {"notes": ["in cells 1, 2 and 3 the two interfaces together are rich in the semiconductor's anions, as the search could choose among a face's endings and add atoms; a real contact with fewer to draw on could have another barrier", "at electron barriers under 0.16 eV the Fermi level is inside r²SCAN's own conduction band, whose electrons may hold the barrier up", "in 1 of its 3 cells the two crystals have mixed, so the interface isn't abrupt: the barrier there is that of the mixed layer found, and not of the contact's own crystal and face, and the interface energy includes the heat of that reaction, as far as this thin cell and short search let it go", "the search could add or remove atoms at the chemical potentials given, as if from a reservoir, and the interface energy includes what that gained; had the two crystals been their only source, with pure elements left over or the alloy's proportions shifted, the same cells would give 0.48 J/m², or less if those elements reacted in turn"]}, "run_times": ["structure search with the learned potential PET-MAD, 3 runs (157 to 175 atoms): 651 to 766 s each on 16 vCPUs (AMD EPYC, Intel Xeon).", "r²SCAN relaxation in our DFT code, 3 runs (157 to 175 atoms): 250 to 321 s each on 60 vCPUs (Intel Xeon).", "r²SCAN single point in our DFT code (175 atoms): 1,041 s on 60 vCPUs (AMD EPYC).", "r²SCAN single point in our DFT code, 2 runs (157 to 165 atoms): 221 to 233 s each on 60 vCPUs (AMD EPYC, Intel Xeon)."]}